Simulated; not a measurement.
{"formula": "Co4Ni8Pt", "space_group": "C2/m", "property": "magnetocrystalline anisotropy and orbital moments", "method": {"name": "r²SCAN with spin–orbit coupling, in the projected form, by second variation, summed by tetrahedra, without the spins' canting", "program": "dft", "known_error": "On 20 ferromagnetic metals in our tests, given their measured structures and orders, it had the measured easy direction for 16 and the anisotropy constant within a factor of two for 10, but another order can reverse its sign. r²SCAN has no unique form for spins that can tilt. On 60 random magnets with small cells, in the DFT code but with smearing, older PAW data and coarser k-meshes, the spin–orbit part in its multicollinear form, which we trust less, differed from the projected form's by a median of 21%, and had the other sign for 6."}, "notes": ["The anisotropy field is 2K/M, the magnetic hardness is √(K/μ₀M²), and the bound on the energy product is for a coercivity as large as that field.", "With so heavy an element, second variation can be a third off a self-consistent result.", "The anisotropy is for 0 K, and includes the dipolar energy. We haven't tested the orbital moments against measurements.", "An element's sites are numbered as they come in the structure.", "The remaining notes are on the crystal's structure and ground state.", "r²SCAN puts the magnetic metals Cr, Fe and Co too low in energy beside many of their compounds, so one that has been made can seem unstable, most of all where that element is among its competing phases.", "r²SCAN can give a metal moments that are too large, or that the real one lacks, and can choose the wrong order."], "values": {"anisotropy_constant_MJ_per_m3": 1.03, "anisotropy_energy_meV_per_magnetic_atom": 0.077, "easy_axis": "[1 0 0.47]", "hard_axis": "b", "direction_is_clear_of_the_k_point_error": true, "anisotropy_field_T": 2.3, "magnetic_hardness_parameter": 1.01, "bound_on_the_energy_product_kJ_per_m3": 251, "spin_magnetisation_T": 1.12, "orbital_moments_μB": {"spins along [1 0 0.47]": {"Co1": 0.081, "Co2": 0.083, "Ni1": 0.047, "Ni2": 0.053, "Ni3": 0.04, "Ni4": 0.045, "Pt": 0.113}, "spins along [3 0 −4]": {"Co1": 0.084, "Co2": 0.084, "Ni1": 0.059, "Ni2": 0.045, "Ni3": 0.03, "Ni4": 0.051, "Pt": 0.119}}}, "structure": {"cell": {"a": 7.892, "b": 3.502, "c": 10.391, "beta": 93.87}, "sites": [["Co", "4i", 0.1549, 0, 0.5368], ["Co", "4i", 0.3821, 0, 0.8376], ["Ni", "4i", 0.0791, 0, 0.7621], ["Ni", "4i", 0.2301, 0, 0.3133], ["Ni", "4i", 0.3056, 0, 0.0862], ["Ni", "4i", 0.4614, 0, 0.6136], ["Pt", "2a", 0, 0, 0]], "relaxed_in": "r²SCAN", "starting_structure": "a calculated one from the Alexandria database"}, "ground_state": {"method": "r²SCAN", "program": "dft", "energy_above_hull_meV_per_atom": 34, "magnetic_order": "ferromagnetic"}, "notes_on_the_results": {"notes": ["Spin–orbit coupling is added to the collinear state by second variation. In r²SCAN the spin moments within atomic spheres are Co1 2.02, Co2 2.03, Ni1 0.83, Ni2 0.79, Ni3 0.81, Ni4 0.78, Pt 0.37 μB. The magnetic atoms are taken to be those of Co1, Co2, Ni1, Ni2, Ni3 and Ni4.", "The easiest direction is [1 0 0.47]. Spins along [3 0 −4] cost 0.077 meV per magnetic atom more, and along b, the hardest, 0.113. The barrier between the first two is K = 1.03 MJ/m³, to within about 0.05 from the k-points and how they are summed.", "In meV per magnetic atom, the energy along [3 0 −4] less that along [1 0 0.47] is made of +0.070 from spin–orbit coupling in second variation with smearing, +0.007 from removing the smearing and +0.001 from the dipolar fields between the atoms (without a sample's shape). Half the change in each element's spin–orbit energy is Co −0.060, Ni +0.027, Pt +0.099. That splits what two elements cause together equally between them, and would add up to the first part if second order were exact.", "Orbital moments are means over a site's atoms, projected on orthogonalised (Löwdin) atomic orbitals, in second variation, and positive where parallel to the atom's spin.", "The dipolar part is summed over the spin density of the run without spin–orbit coupling. It leaves out each atom's field on itself, taking an atom to be all the points that lie nearest to it. With touching spheres as the atoms, it would be +0.000 meV per magnetic atom, in place of +0.001.", "In its projected form, r²SCAN sees the spin density only along the direction that is being tested, so a tilt of the spins away from that direction has no exchange field. Symmetry lets the spins cant when they lie along some of these directions. The projected form leaves out the energy of that canting, which can exceed the whole anisotropy, and reverse its sign.", "The finest k-mesh has 7,776 points. The directions' energies are summed on it by tetrahedra, which have no smearing but converge more slowly with the k-mesh. The density, the spin and orbital moments and the elements' shares have a Gaussian smearing of 0.1 eV. The PAW data and the cutoff, of 627 eV, are the defaults of the DFT code."]}, "run_times": {"this_property": ["r²SCAN single point (13 atoms, 288 k-points, spin-polarised): 2.0 min on 8 vCPUs (Intel Xeon).", "NumPy and SciPy, dipolar sum over the spin density: 10 s on 8 vCPUs (Intel Xeon).", "r²SCAN single point with force-theorem magnetic anisotropy, continued from the converged state, 2 runs (13 atoms, 288 k-points, spin-polarised): 15 min (2,304-point k-mesh for the non-self-consistent bands) and 48 min (7,776-point k-mesh for the non-self-consistent bands) on 8 vCPUs (Intel Xeon).", "Together these used 8.8 vCPU-hours."]}}